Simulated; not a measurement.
{"formula": "KLiTcCl6", "space_group": "P-31c", "property": "effective masses", "method": {"name": "r²SCAN+rVV10 without spin–orbit coupling or phonons, as the bare bands' conductivity masses, averaged over each edge's carriers at 300 K", "program": "The DFT code and BoltzTraP2 26.3.1"}, "notes": ["A carrier's mass is the harmonic mean over directions.", "The distance to the next band is the least at one k-point, among the states within 0.1 eV of the edge.", "The masses are averaged over magnetic domains.", "The moments are held in their order, which a real crystal may have lost at 300 K. Another order, even of nearly the same energy, can halve or double a heavy mass.", "The remaining notes are on the crystal's structure and ground state.", "Without a U, the gap in r²SCAN+rVV10 of a compound with moments on an open d shell can be several times too narrow.", "r²SCAN+rVV10 can choose the wrong magnetic order, or give one to a crystal that really has none."], "caution": "Some of these results are doubtful; see the notes after them.", "structure": {"cell": {"a": 6.355, "c": 13.505}, "sites": [["K", "2b", 0, 0, 0], ["Li", "2c", "1/3", "2/3", 0.25], ["Tc", "2d", "2/3", "1/3", 0.25], ["Cl", "12i", 0.0196, 0.375, 0.6488]], "relaxed_in": "r²SCAN+rVV10", "starting_structure": "a calculated one from the Alexandria database"}, "values": {"electron_mass_mₑ": 14, "electron_masses_by_direction_mₑ": {"in the ab plane": 11, "along c": 40}, "electron_density_of_states_mass_mₑ": 12, "effective_density_of_conduction_states_at_300_K_per_cm3": 1.1e+21, "distance_to_the_next_conduction_band_of_its_spin_eV": 0.0, "hole_mass_mₑ": 12, "hole_masses_by_direction_mₑ": {"in the ab plane": 8.4, "along c": 49}, "hole_density_of_states_mass_mₑ": 9.6, "effective_density_of_valence_states_at_300_K_per_cm3": 7.4e+20, "distance_to_the_next_valence_band_of_its_spin_eV": 0.0}, "ground_state": {"method": "r²SCAN+rVV10", "program": "dft", "energy_above_hull_meV_per_atom": 40, "magnetic_order": "antiferromagnetic"}, "notes_on_the_results": {"notes": ["The magnetic cell is twice as large as the crystal's primitive cell. That folds the bands, so the next band can be the same one, brought from another wavevector."], "on_the_method": {"known_error": "We have no test on magnets or on bands as narrow as its electrons' and holes', whose masses depend strongly on the functional, and whose real carriers often hop as small polarons."}}, "run_times": {"this_property": ["r²SCAN+rVV10 single point with band energies, 7 runs (36 atoms, 54 k-points, spin-polarised): from 43 s (bands at 22 k-points) to 5.4 min (bands at 160 k-points) on 16 vCPUs, summing to 22 min.", "BoltzTraP2, band interpolation and Boltzmann transport (36 atoms, 24 bands, 157 irreducible k-points): 4 s on 4 vCPUs (AMD EPYC).", "Together these used 5.9 vCPU-hours."]}}